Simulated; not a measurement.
{"formula": "HfNbO4", "space_group": "Cmmm", "property": "relaxed structure and formation energy", "method": {"name": "r²SCAN", "program": "dft", "known_error": "On oxides and halides in our tests, it missed measured formation enthalpies by 0.07 eV per atom and volumes by 1% on average. Its competing phases and elements may have used any of our builds. Put on one zero, their energies agreed within 0.13 meV per atom in nine of ten, but about one magnetic run in fifty ended in another state."}, "notes": ["A learned potential took the relaxation's first steps, and DFT finished it. No distortion of lower symmetry was looked for, except any that an order of spins or orbitals brings, so the crystal may be unstable against one.", "The values with spin–orbit coupling rest on a further run, with no atom moved and the spins started along c. All the others leave it out.", "The hull is built from a list of measured and predicted phases of these elements, in the same method. Most of those were relaxed by a learned potential and then loosely by DFT, which in a few left the potential's cell as it was.", "In our tests the cohesive energies of 22 transition metals missed by 0.4 eV per atom on average, and a compound carries its elements' errors in proportion.", "A label such as O1 counts that element's sites, in the structure's order.", "The formation energy is relative to hcp Hf, bcc Nb and O₂ molecules.", "Its gap is called direct or indirect in the zone of the magnetic cell, which is twice as large as the crystal's primitive cell and folds its bands.", "r²SCAN can choose the wrong magnetic order, or give one to a crystal that really has none."], "caution": "Some of these results are doubtful; see the notes after them.", "values": {"formation_energy_eV_per_atom": -3.2, "energy_above_hull_meV_per_atom": 97, "cohesive_energy_eV_per_atom": 7.23, "band_gap_eV": 0.26, "gap_is_direct": false, "least_direct_gap_eV": 0.45, "density_g_per_cm3": 7.56, "volume_Å3_per_atom": 12.28, "magnetic_order": "antiferromagnetic", "kind_of_order_is_decided_in_this_method": true, "net_moment_μB_per_formula_unit": 0.0, "formation_energy_with_spin_orbit_eV_per_atom": -3.198, "band_gap_with_spin_orbit_eV": 0.27, "dimensions_of_bonding": 3, "is_polar": false, "nearest_neighbours_Å": {"Nb–O": 2.05, "Hf–O": 2.08}, "neighbours": {"Hf": "6 O (4 at 2.08 and 2 at 2.09 Å) [HfO₆ octahedron, angles 80 to 100°]", "Nb": "6 O (2 at 2.05 and 4 at 2.07 Å) [NbO₆ octahedron, angles 80 to 100°]", "O1": "1 Nb at 2.05 Å and 2 Hf at 2.08 Å", "O2": "2 Nb at 2.07 Å and 1 Hf at 2.09 Å"}, "shortest_distances_of_other_pairs_Å": {"Hf–Hf": 3.18, "Nb–Nb": 3.18, "Hf–Nb": 3.75}, "lowest_mixture_of_other_formulas": [{"formula": "HfO2", "space_group": "P2_1/c", "share_of_atoms": 0.5, "formation_energy_eV_per_atom": -3.802, "structure_is_from": "the Materials Project"}, {"formula": "NbO2", "space_group": "I4_1/a", "share_of_atoms": 0.5, "formation_energy_eV_per_atom": -2.793, "structure_is_from": "the Materials Project"}], "energy_above_that_mixture_meV_per_atom": 97}, "structure": {"cell": {"a": 6.782, "b": 6.834, "c": 3.181}, "sites": [["Hf", "2a", 0, 0, 0], ["Nb", "2c", 0.5, 0, 0.5], ["O", "4h", 0.1982, 0, 0.5], ["O", "4i", 0, 0.3057, 0]], "relaxed_in": "r²SCAN", "before_relaxation": {"source": "a calculated one from the Alexandria database", "space_group": "Cmmm", "cell": {"a": 6.869, "b": 7.011, "c": 3.128}, "sites": [["Hf", "2a", 0, 0, 0], ["Nb", "2c", 0.5, 0, 0.5], ["O", "4h", 0.1997, 0, 0.5], ["O", "4i", 0, 0.2988, 0]]}}, "notes_on_the_results": {"notes": ["Through its 6 O, Hf shares edges with 2 Hf, and corners with 8 Nb. Through its 6 O, Nb shares edges with 2 Nb, and corners with 8 Hf.", "Another structure of this formula, one from the Materials Project in space group C2/c, lies 6 meV per atom below the crystal. That structure has a formation energy of −3.206 eV per atom and 11.2 Å³ per atom, and is listed with 12 atoms in its primitive cell. On its own mesh of k-points, that structure's gap is 0.4 eV in r²SCAN (a full calculation may find another magnetic order, and a gap that differs by about 1 eV).", "In its magnetic order, a distortion strains the crystal by up to 0.8% and shifts atoms by up to 0.05 Å, which is averaged out in the structure that is given.", "Without a U, the gap in r²SCAN of a compound with moments on an open d shell can be several times too narrow."]}, "run_times": {"relaxation_and_ground_state": ["The learned potential PET-MAD, first guess at the structure, which DFT may not use (6 atoms): 11 s on 4 vCPUs (AMD EPYC).", "r²SCAN single point, 15 runs: from 5 s (6 atoms, 252 k-points, light settings) to 27 s (12 atoms, 160 k-points, spin-polarised, light settings) on 4 vCPUs, summing to 3.0 min.", "r²SCAN single point, 9 runs (spin-polarised): from 11 s (12 atoms, 252 k-points) to 66 s (24 atoms, 384 k-points) on 16 vCPUs (AMD EPYC), summing to 3.1 min.", "r²SCAN relaxation, 9 runs (spin-polarised): from 10 s (6 atoms, 512 k-points, 7 steps) to 3.8 min (24 atoms, 128 k-points, 20 steps) on 16 vCPUs (AMD EPYC), summing to 7.7 min.", "r²SCAN single point with band energies, 3 runs (12 atoms, 252 k-points, spin-polarised): from 13 s (bands at 44 k-points) to 33 s (bands at 248 k-points) on 16 vCPUs, summing to 62 s.", "r²SCAN single point with band energies (12 atoms, 80 k-points, bands at 15 k-points, spin-polarised): 14 s on 4 vCPUs (AMD EPYC).", "r²SCAN+SOC single point with band energies (12 atoms, 80 k-points, bands at 15 k-points): 16 s on 16 vCPUs (AMD EPYC).", "Together these used 3.4 vCPU-hours."]}}